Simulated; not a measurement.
{"formula": "PbWO4", "space_group": "I4_1/a", "property": "the electronic and static permittivities, Born charges and optical vibrations at Γ", "method": {"name": "the dielectric response, starting from the crystal as relaxed in LDA", "program": "our DFT code", "run_in": "LDA", "as_run": ["Our DFT code calculated the response to a field and the vibrations at Γ by perturbation theory in LDA, for the relaxed crystal."], "by_quantity": ["birefringence: LDA, of the electrons alone, at long wavelengths; in size", "refractive index: LDA, of the electrons alone, at long wavelengths"], "in_general": "Perturbation theory gives the electronic permittivity and, except in most magnets, the Born charges. Where it can't take the ground state's functional, another stands in. Harmonic vibrations give the ions' part. Against measurements, r²SCAN's electronic permittivity was typically 5% off (HSE06's 2%), at worst 31% high or 66% low, and the top frequency 3%. Across 120 crystals, r²SCAN's static permittivity was typically 4% off below 20, and 21% above. Our DFT code gives the electrons' response and force constants. A repeat uses VASP. Our own scripts take slopes where runs give only forces or Berry phases, impose symmetry and sum rules, find the modes, and apply Gonze and Lee's formulas."}, "notes": ["Our DFT code calculated the response to a field and the vibrations at Γ by perturbation theory in LDA, for the relaxed crystal."], "structure": {"origin_choice": 2, "cell": {"a": 5.399, "c": 11.668}, "sites": [["Pb", "4a", 0, 0.25, 0.125], ["W", "4b", 0, 0.25, 0.625], ["O", "16f", 0.1505, 0.0198, 0.7097]], "relaxed_in": "LDA", "starting_structure": "a measured one from the Crystallography Open Database"}, "values": {"electronic_permittivity": 5.28, "static_permittivity": 19.7, "refractive_index": 2.299, "birefringence": 0.082, "lowest_optical_vibration_at_Γ_in_cm⁻¹": 48, "highest_vibration_at_Γ_without_the_longitudinal_shift_in_cm⁻¹": 908, "highest_vibration_at_Γ_with_the_longitudinal_shift_in_cm⁻¹": 908}, "notes_on_the_results": {"notes": ["Electronic permittivity ε∞, with the ions held: 5.41 in the plane of a and b and 5.03 along c, with a mean of 5.28. Well below the gap and above the vibrations, the mean gives a refractive index of 2.299, and the birefringence is 0.082, with the lower index for a field along c.", "Born charges in e, as means over directions: Pb +3.92, W +5.01, O −2.23 (principal values −4.07, −1.65 and −0.98).", "Static permittivity, with the ions free and the cell held: 19.4 in the plane of a and b and 20.2 along c, with a mean of 19.7. Of the 14.4 that the ions add to the mean, 5.26 comes from the vibration at 91 cm⁻¹ (kinetic energy 39% Pb, 33% W and 28% O), 3.65 from that at 78 cm⁻¹ (54% Pb and 37% W) and 2.04 from that at 109 cm⁻¹ (82% O and 15% Pb). The polar vibrations' mean frequency, weighted by what each adds and taken over inverse squares, is 100 cm⁻¹.", "Optical vibrations at Γ, without the longitudinal shift, run from 48 to 908 cm⁻¹, and number 33. The lowest one's kinetic energy is 79% W and 15% O, and the highest one's 100% O. With the field that a long polar wave brings, the polar vibrations reach 879 cm⁻¹ at most, so the highest frequency is still the 908 of one that isn't polar."]}, "run_times": {"this_calculation": ["Our DFT code, LDA DFPT Γ-point phonons, permittivity and Born charges with their ground state (12 atoms, 75 k-points, 144-point k-mesh for the field's response in a reduced basis): 2.4 min on 16 vCPUs (Intel Xeon)."]}}